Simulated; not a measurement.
{"material": "amorphous SiO₂/largely crystalline HfO₂ with an oxide layer of 75% B and 25% Pm", "family": "dipole layers between amorphous silica and largely crystalline hafnia", "design": {"dopant": "B", "codopant": "Pm", "share": 25}, "added_cations_1e14_per_cm2": {"B": 5.44, "Pm": 1.81}, "method": "Learned potentials made this structure. NEP89 quenched the two films, and PET-MAD relaxed them, and then, with every mass set to 25 u, melted the middle of the stack at 5000 K, held it at 3200 K for 4.5 ps, cooled it to 1400 K in 9 ps and then to 100 K, and relaxed it. r²SCAN in our DFT code at 500 eV (PAW, Γ point, dipole correction) then relaxed it for up to 12 steps, towards 0.12 eV/Å. Atoms tagged 0 stayed where the potentials put them, and those tagged 2 moved as one body. The undoped stacks' and crystalline oxides' values were calculated beforehand in our DFT code, with the same PAW files. A threshold shift is the vacuum step of a blank, which is the same stack with a layer of HfO₂, less this stack's. The learned potential is poor for open 4f shells, so it melted La in place of Pm, and only the DFT relaxation tells the two apart. There Pm is trivalent, with its 4f electrons held in the core, so their levels are left out of the gap.", "check_against_measurements": "This method missed its check: for six elements, differences between mean shifts were 0.32 V off, where 0.25 was allowed and predicting no change gives 0.44. That supports a large change's direction, and not its size. The other quantities are unchecked. No measured shift was compared for B. No measured shift was compared for Pm.", "limits": "There is no silicon channel, gate metal or fixed charge, and the layer was put at the interface by hand. The potentials have no explicit long-range electrostatics. PET-MAD's energies favour large dipoles more than r²SCAN's do, so it probably exaggerates differences between layers. The slab's free faces can set its gap. The melt's height is fixed by an assumed volume for each oxide, which the added thickness mostly repeats.", "note": "This is one small glass. Its step scatters from glass to glass by 0.6 to 1.2 V, depending on the layer, so only the mean of many is a prediction. A state's shares are as our DFT code divides it among the atoms, and another division would give other shares.", "caution": "Some of these results are doubtful; see the notes after them.", "zero_of_the_shifts": "The blank only adds HfO₂ to HfO₂, which should shift nothing, yet its vacuum step lies 0.26 ± 0.05 V from that of the stack with no layer, for an unknown cause. So the zero of these shifts is unsure by about that much, and those from the blank were mostly more negative than the measured ones.", "threshold_shift_of_all_cells_V": {"mean": -0.311, "standard_error": 0.077, "cells": 128, "mean_from_the_stack_with_no_layer": -0.047}, "r2SCAN": {"vacuum_step_hafnia_less_silica_eV": -1.583, "slab_gap_eV": 4.163, "highest_filled_state_shares": {"O": 0.95, "Si": 0.04, "Hf": 0.0, "B": 0.0, "Pm": 0.01}, "lowest_empty_state_shares": {"O": 0.4, "Si": 0.0, "Hf": 0.6, "B": 0.0, "Pm": 0.0}, "threshold_shift_V": -0.322, "largest_force_left_eV_per_angstrom": 0.091, "dopants": {"B": {"effective_coordination_number": 3.13, "oxygen_bond_angstrom": 1.385, "share_of_its_oxygens_on_Si": 0.18, "share_of_its_oxygens_on_Hf": 0.71}, "Pm": {"effective_coordination_number": 5.52, "oxygen_bond_angstrom": 2.4, "share_of_its_oxygens_on_Si": 0.36, "share_of_its_oxygens_on_Hf": 0.55}}, "Si_O_Si_bridges": 45, "oxygens_on_one_Si": 6, "O_O_bonds": 0}, "structure_from_the_learned_potentials": {"cell_angstrom": [10.5, 10.5, 29.0], "elements": "O O O O O Si O Si O O O O Si O Si O Si O Si O O O O Si O Si Si Si O Si O O O Si O Si Si O Si Si O O Si O O Si O Si O O O O O O O Si Si O O O O Si O O O O O O Si O O Si O Hf O O O O Hf Hf O O Hf O O Hf O O Hf O Hf O O O O O Hf O Hf O O O O O O O Hf O O O Hf Hf Hf O O Hf O Hf Hf O O O Hf Hf Hf O O O O O O Hf Hf Hf O O Hf O O O O O O Hf B O O B B Pm O O O O B O B O B Pm O O O O", "tags": "00010111010101100110000000010110111000000010110111001100010111111011110112222121121122112121222212112222122121122112121222111122211211121111121211111111111111111111", "positions_angstrom": [[1.98, 3.914, 8.013], [7.871, 2.614, 8.131], [5.545, 5.747, 6.635], [4.958, 7.882, 10.349], [4.013, 0.08, 6.055], [0.798, 1.309, 12.011], [3.514, 5.669, 10.066], [0.875, 4.513, 11.885], [9.98, 6.447, 5.253], [8.462, 10.496, 14.735], [4.756, 4.007, 8.403], [5.353, 3.537, 12.79], [0.583, 4.335, 8.743], [6.889, 9.667, 9.955], [3.283, 10.327, 12.473], [0.914, 9.46, 8.993], [7.845, 2.907, 6.516], [0.81, 2.898, 12.178], [2.034, 0.026, 9.636], [8.814, 4.104, 5.995], [8.344, 1.584, 5.681], [6.611, 7.559, 8.312], [1.002, 4.284, 5.6], [5.262, 9.753, 6.671], [1.362, 9.98, 6.479], [8.335, 0.04, 6.203], [10.143, 5.045, 6.094], [8.863, 10.152, 13.166], [5.351, 8.254, 6.048], [5.816, 4.984, 12.159], [9.912, 0.681, 12.564], [2.798, 0.661, 8.307], [9.889, 5.03, 12.366], [7.266, 0.463, 10.828], [1.857, 0.49, 12.915], [9.176, 7.733, 5.892], [5.084, 4.227, 6.833], [10.095, 8.07, 7.188], [2.203, 3.553, 6.425], [0.196, 9.522, 7.544], [6.27, 3.27, 6.265], [4.989, 9.603, 8.258], [4.928, 2.3, 11.77], [9.394, 0.018, 7.458], [8.571, 1.184, 10.186], [4.411, 4.338, 9.891], [2.123, 1.965, 6.12], [3.893, 6.897, 11.076], [7.524, 10.302, 12.304], [5.835, 4.749, 10.561], [6.756, 10.362, 6.542], [8.835, 9.25, 5.274], [3.746, 9.233, 13.562], [6.159, 1.638, 10.934], [10.26, 2.956, 8.916], [2.582, 0.539, 6.707], [6.294, 7.138, 6.765], [3.105, 10.072, 10.805], [7.734, 7.048, 6.084], [4.754, 6.202, 12.414], [8.417, 3.799, 10.526], [8.508, 4.286, 12.066], [7.339, 5.334, 12.535], [1.978, 5.131, 12.84], [1.07, 1.052, 10.439], [10.331, 5.324, 7.696], [3.904, 3.006, 10.696], [0.892, 4.835, 10.26], [8.778, 2.624, 9.46], [4.32, 1.095, 12.612], [3.7, 4.014, 6.017], [5.847, 8.655, 9.26], [5.521, 4.916, 16.64], [1.772, 7.401, 22.219], [5.27, 0.718, 23.747], [0.022, 1.031, 21.92], [5.269, 3.525, 23.684], [2.029, 4.588, 18.822], [8.773, 2.151, 22.214], [5.87, 3.056, 16.414], [3.91, 2.665, 17.651], [1.77, 0.718, 23.742], [3.537, 3.346, 19.554], [9.639, 2.743, 14.85], [5.274, 8.778, 23.693], [5.273, 7.402, 22.223], [0.67, 5.073, 15.974], [3.562, 7.109, 18.429], [3.523, 10.066, 23.318], [7.052, 2.694, 17.961], [0.024, 10.068, 23.316], [4.564, 1.498, 15.808], [3.522, 1.032, 21.926], [8.772, 5.966, 23.744], [5.267, 5.964, 23.746], [7.026, 8.81, 21.741], [0.516, 3.087, 16.119], [0.022, 6.284, 21.924], [8.533, 1.22, 18.21], [5.163, 10.12, 19.69], [1.77, 5.964, 23.74], [3.522, 6.285, 21.924], [1.768, 3.525, 23.679], [7.021, 6.286, 21.931], [2.261, 7.311, 16.518], [3.515, 3.554, 21.729], [0.019, 4.814, 23.309], [5.464, 7.604, 20.015], [0.022, 8.805, 21.738], [10.197, 5.461, 18.968], [0.187, 3.628, 19.605], [3.518, 4.815, 23.31], [5.271, 2.15, 22.217], [5.283, 2.392, 20.141], [7.347, 5.414, 18.796], [7.023, 10.068, 23.322], [8.911, 10.321, 19.575], [1.771, 2.15, 22.211], [6.883, 9.136, 19.562], [1.775, 8.776, 23.688], [8.771, 3.526, 23.683], [0.017, 3.556, 21.726], [1.52, 6.504, 18.305], [5.513, 6.346, 18.099], [0.117, 9.129, 19.705], [1.759, 2.424, 20.113], [7.02, 3.559, 21.731], [7.022, 1.036, 21.933], [8.774, 8.777, 23.696], [8.252, 2.962, 12.974], [1.826, 10.057, 19.558], [7.02, 4.816, 23.315], [6.778, 3.716, 19.7], [3.56, 9.015, 19.56], [10.194, 2.726, 17.868], [8.777, 0.719, 23.744], [8.764, 6.747, 18.251], [8.733, 2.649, 19.984], [4.966, 4.796, 19.39], [8.708, 7.754, 20.071], [3.628, 9.257, 17.42], [3.531, 8.808, 21.737], [10.492, 7.93, 18.1], [8.773, 7.404, 22.224], [8.379, 2.818, 14.322], [9.122, 6.23, 16.315], [4.703, 7.462, 16.323], [9.426, 10.178, 15.698], [10.014, 8.183, 14.443], [5.474, 9.695, 16.108], [9.482, 8.628, 13.271], [6.987, 7.856, 17.881], [7.287, 2.774, 15.126], [1.66, 7.518, 20.073], [3.488, 7.829, 17.024], [0.085, 6.924, 14.56], [3.473, 2.006, 16.509], [10.12, 9.006, 15.535], [10.256, 6.065, 15.621], [2.741, 6.978, 13.943], [7.011, 10.489, 17.754], [2.21, 2.087, 16.049], [9.679, 0.484, 16.734], [2.641, 7.557, 11.751]]}, "structure_after_r2SCAN": {"cell_angstrom": [10.5, 10.5, 29.0], "elements": "O O O O O Si O Si O O O O Si O Si O Si O Si O O O O Si O Si Si Si O Si O O O Si O Si Si O Si Si O O Si O O Si O Si O O O O O O O Si Si O O O O Si O O O O O O Si O O Si O Hf O O O O Hf Hf O O Hf O O Hf O O Hf O Hf O O O O O Hf O Hf O O O O O O O Hf O O O Hf Hf Hf O O Hf O Hf Hf O O O Hf Hf Hf O O O O O O Hf Hf Hf O O Hf O O O O O O Hf B O O B B Pm O O O O B O B O B Pm O O O O", "tags": "00010111010101100110000000010110111000000010110111001100010111111011110112222121121122112121222212112222122121122112121222111122211211121111121211111111111111111111", "positions_angstrom": [[1.98, 3.914, 8.013], [7.871, 2.614, 8.131], [5.545, 5.747, 6.635], [5.057, 8.004, 10.406], [4.013, 0.08, 6.055], [0.767, 1.296, 11.99], [3.556, 5.86, 9.96], [0.92, 4.498, 11.875], [9.98, 6.447, 5.253], [8.343, 10.462, 14.607], [4.756, 4.007, 8.403], [5.327, 3.648, 12.773], [0.583, 4.335, 8.743], [6.934, 9.786, 9.86], [3.284, 10.41, 12.397], [0.914, 9.46, 8.993], [7.845, 2.907, 6.516], [0.874, 2.884, 12.21], [2.018, 0.043, 9.617], [8.814, 4.104, 5.995], [8.344, 1.584, 5.681], [6.611, 7.559, 8.312], [1.002, 4.284, 5.6], [5.262, 9.753, 6.671], [1.362, 9.98, 6.479], [8.335, 0.04, 6.203], [10.143, 5.045, 6.094], [8.717, 10.25, 13.014], [5.351, 8.254, 6.048], [5.818, 5.091, 12.129], [9.836, 0.767, 12.522], [2.798, 0.661, 8.307], [9.922, 5.008, 12.355], [7.154, 0.618, 10.742], [1.79, 0.381, 12.855], [9.176, 7.733, 5.892], [5.084, 4.227, 6.833], [10.095, 8.07, 7.188], [2.203, 3.553, 6.425], [0.196, 9.522, 7.544], [6.27, 3.27, 6.265], [4.989, 9.603, 8.258], [4.835, 2.451, 11.711], [9.394, 0.018, 7.458], [8.505, 1.347, 10.241], [4.381, 4.479, 9.846], [2.123, 1.965, 6.12], [3.928, 7.035, 11.038], [7.34, 10.513, 12.249], [5.811, 4.837, 10.539], [6.756, 10.362, 6.542], [8.835, 9.25, 5.274], [3.921, 9.383, 13.472], [5.997, 1.75, 10.803], [10.26, 2.956, 8.916], [2.582, 0.539, 6.707], [6.294, 7.138, 6.765], [3.14, 10.14, 10.749], [7.734, 7.048, 6.084], [4.745, 6.3, 12.38], [8.425, 4.02, 10.373], [8.502, 4.401, 11.941], [7.35, 5.44, 12.48], [2.026, 5.126, 12.819], [1.043, 1.06, 10.419], [10.331, 5.324, 7.696], [3.8, 3.216, 10.702], [0.929, 4.824, 10.256], [8.764, 2.726, 9.445], [4.176, 1.28, 12.552], [3.7, 4.014, 6.017], [5.904, 8.708, 9.242], [5.392, 5.142, 16.026], [1.56, 7.776, 21.614], [5.058, 1.094, 23.142], [-0.19, 1.407, 21.315], [5.057, 3.901, 23.079], [1.818, 4.898, 18.192], [8.561, 2.526, 21.609], [5.664, 3.25, 15.86], [3.752, 2.985, 17.058], [1.558, 1.094, 23.137], [3.333, 3.69, 18.958], [9.509, 2.77, 14.58], [5.061, 9.154, 23.088], [5.061, 7.778, 21.618], [0.584, 5.349, 15.549], [3.371, 7.408, 17.863], [3.311, 10.442, 22.713], [6.835, 2.985, 17.416], [-0.188, 10.444, 22.711], [4.404, 1.576, 15.393], [3.309, 1.408, 21.321], [8.56, 6.341, 23.139], [5.055, 6.34, 23.141], [6.814, 9.186, 21.136], [0.472, 3.356, 15.627], [-0.19, 6.66, 21.319], [8.329, 1.494, 17.668], [4.959, 10.469, 19.167], [1.558, 6.34, 23.135], [3.309, 6.661, 21.319], [1.556, 3.901, 23.074], [6.809, 6.662, 21.326], [2.056, 7.683, 15.997], [3.303, 3.93, 21.124], [-0.193, 5.19, 22.704], [5.261, 7.947, 19.407], [-0.191, 9.181, 21.133], [9.985, 5.788, 18.391], [-0.03, 3.954, 19.008], [3.306, 5.19, 22.705], [5.058, 2.526, 21.612], [5.065, 2.747, 19.547], [7.153, 5.731, 18.177], [6.811, 10.444, 22.717], [8.654, 10.697, 19.133], [1.558, 2.526, 21.606], [6.676, 9.479, 18.959], [1.563, 9.152, 23.083], [8.558, 3.902, 23.078], [-0.195, 3.932, 21.121], [1.305, 6.83, 17.75], [5.325, 6.63, 17.476], [-0.102, 9.511, 19.068], [1.559, 2.777, 19.522], [6.808, 3.935, 21.126], [6.81, 1.411, 21.328], [8.561, 9.153, 23.091], [8.15, 3.013, 12.697], [1.632, 10.388, 18.944], [6.808, 5.191, 22.71], [6.571, 4.05, 19.097], [3.38, 9.363, 18.974], [10.049, 2.971, 17.303], [8.564, 1.095, 23.138], [8.558, 7.077, 17.64], [8.532, 3.008, 19.398], [4.759, 5.132, 18.784], [8.488, 8.095, 19.444], [3.543, 9.535, 16.85], [3.318, 9.184, 21.132], [10.281, 8.248, 17.514], [8.561, 7.78, 21.619], [8.259, 2.776, 14.032], [9.033, 6.564, 15.697], [4.46, 7.663, 15.726], [9.465, 10.235, 15.427], [10.08, 8.392, 13.972], [5.31, 9.885, 15.458], [9.276, 8.71, 12.922], [6.777, 8.156, 17.236], [7.164, 2.575, 14.79], [1.444, 7.87, 19.484], [3.311, 8.132, 16.507], [0.182, 7.149, 14.062], [3.317, 2.154, 16.023], [10.352, 9.285, 14.976], [10.207, 6.331, 15.093], [2.774, 7.018, 13.821], [6.824, 10.778, 17.234], [2.044, 2.185, 15.593], [9.652, 0.412, 16.562], [2.668, 7.693, 11.704]]}, "notes_on_the_results": {"known_limit": "Where our DFT code holds a lanthanide's 4f shell in the core, it uses pslibrary's PAW files with an added f projector. That projector was set by agreement with VASP, so a repeat in VASP isn't wholly independent. "}, "run_times": ["melt and quench of 2 cells with the learned potential PET-MAD, 64 runs (164 atoms): 3,337 to 7,454 s each on 4 vCPUs (AMD EPYC).", "r²SCAN relaxation in our DFT code, 128 runs (164 atoms): 127 to 736 s each on 16 vCPUs (AMD EPYC, Intel Xeon).", "HSE06 single point in our DFT code, 4 runs (164 atoms): 388 to 731 s each on 16 vCPUs (AMD EPYC, Intel Xeon)."]}